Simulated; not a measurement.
{"material": "K₀.₅Ag₀.₅TaO₃/LaGaO₃ on SrTiO₃(001)", "family": "junctions of perovskite oxides", "design": {"substrate": "SrTiO3", "face": "001", "first": "K0.5Ag0.5TaO3", "second": "LaGaO3"}, "junction": "K₀.₅Ag₀.₅TaO₃/LaGaO₃ on SrTiO₃(001)", "structure": "perovskite", "substrate": "SrTiO₃", "face": "(001)", "method": {"program": "dft", "version": "0.2.0 for most permittivities and relaxations of superlattices", "settings": "PAW at 520 eV. Each layer is relaxed in r²SCAN as a strained bulk crystal. Its band edges are those of a dielectric-dependent hybrid, which is PBE0 with its share of exact exchange set once to the inverse of the layer's electronic permittivity in r²SCAN. r²SCAN adds the shifts from a finer k-mesh and from spin–orbit coupling. The potentials at the atoms of an r²SCAN superlattice line up the two layers, whose middles are held while the interfaces relax, and the barriers are the mean of its two interfaces'."}, "check_against_measurements": {"summary": "The barrier for holes was compared with five measured junctions (Schafranek et al., 2011; Treske et al., 2015; Baniecki et al., 2017; Kim et al., 2019; Hoffmann et al., 2026), which are too few for a verdict. Two of the five are photoemission values that their authors think 0.3 and 0.4 eV too small, and two more junctions were left out since laboratories disagree. Its mean error was 0.58 eV in a value, more than the measured values' mean size of 0.34 eV, and 0.43 eV in a change between two junctions, which beats predicting no change (0.73 eV) only through one of the five. Two barriers calculated as 1.1 eV were measured as 0.16 and 0.30 eV, and one calculated as −0.54 eV as 0.15 eV. HSE06, which hadn't been chosen beforehand, did better on the same five, with 0.37 eV in a value and 0.16 eV in a change. The barrier for electrons did worse than predicting no change, with a mean error of 1.2 eV on six junctions, whose values were derived from valence offsets and gaps, or from tunnelling fits that their authors call underestimates (Kim et al., 2017 and 2019; Cho et al., 2021). Alloys and the gaps are unchecked.", "properties": {"barrier for holes": {"bar": "missed, with too few cases, an error in a change of 0.43 eV, against a bar of 0.35 and 0.73 for predicting no change, and an error in a value of 0.58 eV, against a bar of 0.17", "least_change_taken_as_resolved": "0.75 eV"}}, "failed": {"barrier for electrons": "an error in a change of 0.83 eV, against a bar of 0.13 and 0.27 for predicting no change"}}, "warnings": "An alloy is one small ordered cell, the interfaces are undoped, and the atoms don't vibrate. Whether a layer could be grown, or would relax its strain, separate or take another structure, is untested. Each bulk layer keeps a centre of inversion, so a ferroelectric is calculated unpolarised. The superlattice's free planes can polarise. In five junctions with a titanate, barring their moves in the plane changed the r²SCAN line-up by up to 0.05 eV. Relaxed in the DFT code's r²SCAN, eleven alloys' lattice constants lay from 0.1% below to 0.8% above the interpolated ones, so an alloy's strains can be out by that much. Two B cations in equal amounts are in rock-salt order, whose gap may be far from a random alloy's. The layers share an AO plane at one interface and a BO₂ plane at the other, and the barriers are the mean of the two. Those planes leave no charge even where the cations' valences differ, so any electron gas is left out.", "definitions": "The barrier for electrons is the second layer's conduction edge less the first's, and that for holes is the first's valence edge less the second's. Of the four methods, the last is the result, and the only one that the check against measurements speaks of. The substrate only sets the lattice in the plane. Strain is positive under tension, against a lattice that in an alloy is interpolated linearly between calculated ones.", "barriers_from_the_first_layer_into_the_second_eV": {"r²SCAN": {"electrons": 1.76, "holes": 0.181}, "HSE06": {"electrons": 1.774, "holes": 0.13}, "dielectric-dependent hybrid": {"electrons": 1.791, "holes": 0.326}, "that hybrid with spin–orbit coupling": {"electrons": 1.919, "holes": 0.362}}, "calculated_alignment": "straddling (type I)", "layers": [{"material": "K₀.₅Ag₀.₅TaO₃", "is_an_ordered_model_of_an_alloy": true, "strains_along_the_cell_vectors_in_the_plane_percent": [-1.32, -1.32], "principal_strains_in_the_plane_percent": [-1.32, -1.32], "strain_along_the_growth_percent": 0.89, "mean_bonds_A": {"Ta–O": 1.978}, "mean_B_O_B_angles_degrees": {"in the plane": 167.6, "across the plane": 170.4}, "electronic_permittivity_r2scan": 5.35, "share_of_exact_exchange": 0.187, "orbitals_of_the_edges_r2scan": {"valence": {"O 2p": 0.479, "Ag 4d": 0.52}, "conduction": {"O 2p": 0.009, "Ta 5d": 0.967, "Ag 4d": 0.023}}, "gap_eV": {"r²SCAN": 2.417, "HSE06": 3.485, "dielectric-dependent hybrid": 3.659, "that hybrid with spin–orbit coupling": 3.496}, "structure_before_relaxing_A": {"symbols": ["O", "O", "O", "O", "O", "O", "O", "O", "O", "O", "O", "O", "Ta", "Ta", "Ta", "Ta", "K", "Ag", "K", "Ag"], "cell": [[5.524, 0.0, 0.0], [0.0, 5.524, 0.0], [0.0, 0.0, 7.980465]], "positions": [[1.2429, 1.5191, -0.199506], [4.0049, 1.2429, 0.199506], [1.5191, 4.2811, -0.199506], [4.2811, 4.0049, 0.199506], [0.276208, 0.0, 1.995116], [2.485792, 2.762, 1.995116], [1.2429, 1.5191, 4.189738], [4.0049, 1.2429, 3.790727], [1.5191, 4.2811, 4.189738], [4.2811, 4.0049, 3.790727], [-0.276208, 0.0, 5.985349], [3.038208, 2.762, 5.985349], [0.0, 0.0, 0.0], [2.762, 2.762, 0.0], [0.0, 0.0, 3.990232], [2.762, 2.762, 3.990232], [2.762, 0.0, 1.995116], [0.0, 2.762, 1.995116], [2.762, 0.0, 5.985349], [0.0, 2.762, 5.985349]]}, "structure_after_relaxing_A": {"symbols": ["O", "O", "O", "O", "O", "O", "O", "O", "O", "O", "O", "O", "Ta", "Ta", "Ta", "Ta", "K", "Ag", "K", "Ag"], "cell": [[5.524, 0.0, 0.0], [0.0, 5.524, 0.0], [0.0, 0.0, 7.987172]], "positions": [[1.25953, 1.502472, 7.810759], [4.018122, 1.256121, 0.000107], [1.505878, 4.267879, 7.987065], [4.26447, 4.021528, 0.176414], [0.088741, 0.142979, 1.996793], [2.618862, 2.673316, 1.996793], [1.25953, 1.502472, 4.17], [4.018122, 1.256121, 3.993479], [1.505878, 4.267879, 3.993693], [4.26447, 4.021528, 3.817173], [5.435259, -0.142979, 5.990379], [2.905138, 2.850684, 5.990379], [0.0, 0.0, -0.0], [2.762, 2.762, -0.0], [0.0, 0.0, 3.993586], [2.762, 2.762, 3.993586], [2.783319, -0.021387, 1.996793], [0.015, 2.747021, 1.996793], [2.740681, 0.021387, 5.990379], [-0.015, 2.776979, 5.990379]]}}, {"material": "LaGaO₃", "is_an_ordered_model_of_an_alloy": false, "strains_along_the_cell_vectors_in_the_plane_percent": [0.27, 0.27], "principal_strains_in_the_plane_percent": [0.27, 0.27], "strain_along_the_growth_percent": -0.28, "mean_bonds_A": {"Ga–O": 1.982}, "mean_B_O_B_angles_degrees": {"in the plane": 160.0, "across the plane": 157.4}, "electronic_permittivity_r2scan": 4.63, "share_of_exact_exchange": 0.216, "orbitals_of_the_edges_r2scan": {"valence": {"O 2p": 0.932, "La 5p": 0.015, "La 5d": 0.04, "La 4f": 0.008}, "conduction": {"O 2s": 0.251, "O 2p": 0.09, "Ga 4s": 0.512, "La 5s": 0.013, "La 6s": 0.073, "La 5d": 0.052, "La 4f": 0.009}}, "gap_eV": {"r²SCAN": 4.358, "HSE06": 5.389, "dielectric-dependent hybrid": 5.776, "that hybrid with spin–orbit coupling": 5.777}, "structure_before_relaxing_A": {"symbols": ["O", "O", "O", "O", "O", "O", "O", "O", "O", "O", "O", "O", "Ga", "Ga", "Ga", "Ga", "La", "La", "La", "La"], "cell": [[5.524, 0.0, 0.0], [0.0, 5.524, 0.0], [0.0, 0.0, 7.777301]], "positions": [[1.2429, 1.5191, -0.194455], [4.0049, 1.2429, 0.194455], [1.5191, 4.2811, -0.194455], [4.2811, 4.0049, 0.194455], [0.276168, 0.0, 1.944325], [2.485832, 2.762, 1.944325], [1.2429, 1.5191, 4.083106], [4.0049, 1.2429, 3.694196], [1.5191, 4.2811, 4.083106], [4.2811, 4.0049, 3.694196], [-0.276168, 0.0, 5.832976], [3.038168, 2.762, 5.832976], [0.0, 0.0, 0.0], [2.762, 2.762, 0.0], [0.0, 0.0, 3.888651], [2.762, 2.762, 3.888651], [2.762, 0.0, 1.944325], [0.0, 2.762, 1.944325], [2.762, 0.0, 5.832976], [0.0, 2.762, 5.832976]]}, "structure_after_relaxing_A": {"symbols": ["O", "O", "O", "O", "O", "O", "O", "O", "O", "O", "O", "O", "Ga", "Ga", "Ga", "Ga", "La", "La", "La", "La"], "cell": [[5.524, 0.0, 0.0], [0.0, 5.524, 0.0], [0.0, 0.0, 7.768151]], "positions": [[1.249102, 1.516124, 7.479342], [4.011102, 1.245876, 0.288809], [1.512898, 4.278124, 7.479342], [4.274898, 4.007876, 0.288809], [0.384251, 0.051706, 1.942038], [2.377749, 2.813706, 1.942038], [1.249102, 1.516124, 4.172884], [4.011102, 1.245876, 3.595267], [1.512898, 4.278124, 4.172884], [4.274898, 4.007876, 3.595267], [5.139749, -0.051706, 5.826113], [3.146251, 2.710294, 5.826113], [0.0, -0.0, 0.0], [2.762, 2.762, 0.0], [0.0, -0.0, 3.884075], [2.762, 2.762, 3.884075], [2.792411, -0.119571, 1.942038], [-0.030411, 2.642429, 1.942038], [2.731589, 0.119571, 5.826113], [0.030411, 2.881571, 5.826113]]}}], "superlattice": {"thicknesses_A": {"K₀.₅Ag₀.₅TaO₃": 22.0, "LaGaO₃": 25.2}, "atoms_held": [1, 3, 6, 8, 11, 14, 17, 20, 23, 26, 29, 31, 34, 36, 39, 42, 45, 48, 51, 53, 56, 59, 63, 66, 70, 73, 76, 79, 82, 85, 89, 92, 95, 98, 102, 105, 108, 111, 115, 118], "structure_before_relaxing_A": {"symbols": ["O", "O", "O", "O", "O", "O", "O", "O", "O", "O", "O", "O", "O", "O", "O", "O", "O", "O", "O", "O", "O", "O", "O", "O", "O", "O", "O", "O", "O", "O", "O", "O", "O", "Ta", "Ta", "Ta", "Ta", "Ta", "Ta", "Ta", "Ta", "Ta", "Ta", "Ta", "K", "K", "K", "Ag", "Ag", "Ag", "K", "K", "Ag", "Ag", "Ag", "O", "O", "O", "O", "O", "O", "O", "O", "O", "O", "O", "O", "O", "O", "O", "O", "O", "O", "O", "O", "O", "O", "O", "O", "O", "O", "O", "O", "O", "O", "O", "O", "O", "O", "O", "O", "O", "O", "O", "Ga", "Ga", "Ga", "Ga", "Ga", "Ga", "Ga", "Ga", "Ga", "Ga", "Ga", "Ga", "Ga", "La", "La", "La", "La", "La", "La", "La", "La", "La", "La", "La", "La", "La"], "cell": [[5.524, 0.0, 0.0], [0.0, 5.524, 0.0], [0.0, 0.0, 47.211214]], "positions": [[1.25953, 1.502472, 47.034801], [1.25953, 1.502472, 7.810759], [1.25953, 1.502472, 15.797931], [4.018122, 1.256121, 7.987279], [4.018122, 1.256121, 15.974451], [1.505878, 4.267879, 47.211107], [1.505878, 4.267879, 7.987065], [1.505878, 4.267879, 15.974237], [4.26447, 4.021528, 8.163586], [4.26447, 4.021528, 16.150758], [0.088741, 0.142979, 1.996793], [0.088741, 0.142979, 9.983965], [0.088741, 0.142979, 17.971137], [2.618862, 2.673316, 1.996793], [2.618862, 2.673316, 9.983965], [2.618862, 2.673316, 17.971137], [1.25953, 1.502472, 4.17], [1.25953, 1.502472, 12.157172], [1.25953, 1.502472, 20.144344], [4.018122, 1.256121, 3.993479], [4.018122, 1.256121, 11.980651], [4.018122, 1.256121, 19.967823], [1.505878, 4.267879, 3.993693], [1.505878, 4.267879, 11.980865], [1.505878, 4.267879, 19.968037], [4.26447, 4.021528, 3.817173], [4.26447, 4.021528, 11.804345], [4.26447, 4.021528, 19.791517], [5.435259, 5.381021, 5.990379], [5.435259, 5.381021, 13.977551], [2.905138, 2.850684, 5.990379], [2.905138, 2.850684, 13.977551], [2.905138, 2.850684, 21.964723], [0.0, 0.0, -0.0], [0.0, 0.0, 7.987172], [0.0, 0.0, 15.974344], [2.762, 2.762, 7.987172], [2.762, 2.762, 15.974344], [0.0, 0.0, 3.993586], [0.0, 0.0, 11.980758], [0.0, 0.0, 19.96793], [2.762, 2.762, 3.993586], [2.762, 2.762, 11.980758], [2.762, 2.762, 19.96793], [2.783319, 5.502613, 1.996793], [2.783319, 5.502613, 9.983965], [2.783319, 5.502613, 17.971137], [0.015, 2.747021, 1.996793], [0.015, 2.747021, 9.983965], [0.015, 2.747021, 17.971137], [2.740681, 0.021387, 5.990379], [2.740681, 0.021387, 13.977551], [5.509, 2.776979, 5.990379], [5.509, 2.776979, 13.977551], [5.509, 2.776979, 21.964723], [1.249102, 1.516124, 23.617952], [1.249102, 1.516124, 31.386103], [1.249102, 1.516124, 39.154254], [4.011102, 1.245876, 24.19557], [4.011102, 1.245876, 31.963721], [4.011102, 1.245876, 39.731872], [4.011102, 1.245876, 0.288809], [1.512898, 4.278124, 23.617952], [1.512898, 4.278124, 31.386103], [1.512898, 4.278124, 39.154254], [4.274898, 4.007876, 24.19557], [4.274898, 4.007876, 31.963721], [4.274898, 4.007876, 39.731872], [4.274898, 4.007876, 0.288809], [0.384251, 0.051706, 25.848799], [0.384251, 0.051706, 33.61695], [0.384251, 0.051706, 41.385101], [2.377749, 2.813706, 25.848799], [2.377749, 2.813706, 33.61695], [2.377749, 2.813706, 41.385101], [1.249102, 1.516124, 28.079645], [1.249102, 1.516124, 35.847796], [1.249102, 1.516124, 43.615947], [4.011102, 1.245876, 27.502028], [4.011102, 1.245876, 35.270179], [4.011102, 1.245876, 43.03833], [1.512898, 4.278124, 28.079645], [1.512898, 4.278124, 35.847796], [1.512898, 4.278124, 43.615947], [4.274898, 4.007876, 27.502028], [4.274898, 4.007876, 35.270179], [4.274898, 4.007876, 43.03833], [5.139749, 5.472294, 21.964723], [5.139749, 5.472294, 29.732874], [5.139749, 5.472294, 37.501025], [5.139749, 5.472294, 45.269176], [3.146251, 2.710294, 29.732874], [3.146251, 2.710294, 37.501025], [3.146251, 2.710294, 45.269176], [0.0, -0.0, 23.906761], [0.0, -0.0, 31.674912], [0.0, -0.0, 39.443063], [2.762, 2.762, 23.906761], [2.762, 2.762, 31.674912], [2.762, 2.762, 39.443063], [2.762, 2.762, 0.0], [0.0, -0.0, 27.790836], [0.0, -0.0, 35.558987], [0.0, -0.0, 43.327138], [2.762, 2.762, 27.790836], [2.762, 2.762, 35.558987], [2.762, 2.762, 43.327138], [2.792411, 5.404429, 25.848799], [2.792411, 5.404429, 33.61695], [2.792411, 5.404429, 41.385101], [5.493589, 2.642429, 25.848799], [5.493589, 2.642429, 33.61695], [5.493589, 2.642429, 41.385101], [2.731589, 0.119571, 21.964723], [2.731589, 0.119571, 29.732874], [2.731589, 0.119571, 37.501025], [2.731589, 0.119571, 45.269176], [0.030411, 2.881571, 29.732874], [0.030411, 2.881571, 37.501025], [0.030411, 2.881571, 45.269176]]}, "structure_after_relaxing_A": {"symbols": ["O", "O", "O", "O", "O", "O", "O", "O", "O", "O", "O", "O", "O", "O", "O", "O", "O", "O", "O", "O", "O", "O", "O", "O", "O", "O", "O", "O", "O", "O", "O", "O", "O", "Ta", "Ta", "Ta", "Ta", "Ta", "Ta", "Ta", "Ta", "Ta", "Ta", "Ta", "K", "K", "K", "Ag", "Ag", "Ag", "K", "K", "Ag", "Ag", "Ag", "O", "O", "O", "O", "O", "O", "O", "O", "O", "O", "O", "O", "O", "O", "O", "O", "O", "O", "O", "O", "O", "O", "O", "O", "O", "O", "O", "O", "O", "O", "O", "O", "O", "O", "O", "O", "O", "O", "O", "Ga", "Ga", "Ga", "Ga", "Ga", "Ga", "Ga", "Ga", "Ga", "Ga", "Ga", "Ga", "Ga", "La", "La", "La", "La", "La", "La", "La", "La", "La", "La", "La", "La", "La"], "cell": [[5.524, 0.0, 0.0], [0.0, 5.524, 0.0], [0.0, 0.0, 47.211214]], "positions": [[1.346165, 1.412983, 46.864705], [1.25953, 1.502472, 7.810759], [1.264402, 1.496074, 15.773504], [4.018122, 1.256121, 7.987279], [4.022959, 1.262583, 15.987975], [1.465134, 4.220727, 46.938694], [1.505878, 4.267879, 7.987065], [1.499496, 4.262922, 15.968542], [4.26447, 4.021528, 8.163586], [4.255628, 4.028685, 16.161769], [0.157104, 0.150473, 2.01733], [0.088741, 0.142979, 9.983965], [0.12466, 0.170016, 17.972082], [2.518966, 2.695869, 2.006345], [2.618862, 2.673316, 9.983965], [2.560564, 2.665398, 17.97282], [1.236018, 1.517913, 4.211267], [1.25953, 1.502472, 12.157172], [1.292748, 1.469426, 20.241373], [4.011145, 1.258402, 3.954044], [4.018122, 1.256121, 11.980651], [3.941142, 1.120474, 19.982003], [1.504799, 4.297119, 4.023361], [1.505878, 4.267879, 11.980865], [1.643152, 4.343881, 20.094925], [4.262714, 4.034465, 3.792685], [4.26447, 4.021528, 11.804345], [4.384203, 3.904871, 19.660357], [5.409166, 5.376754, 6.002195], [5.435259, 5.381021, 13.977551], [2.91486, 2.849803, 5.99383], [2.905138, 2.850684, 13.977551], [3.063644, 2.867689, 21.896662], [-0.012941, 0.009857, 0.123797], [0.0, 0.0, 7.987172], [0.004905, -0.004058, 15.968474], [2.762, 2.762, 7.987172], [2.762389, 2.757159, 15.968792], [-0.00338, 0.002536, 4.058829], [0.0, 0.0, 11.980758], [0.003994, -0.022666, 19.971019], [2.744074, 2.765987, 3.930091], [2.762, 2.762, 11.980758], [2.80181, 2.757217, 19.972226], [2.789231, 5.497438, 1.966056], [2.783319, 5.502613, 9.983965], [2.790455, 5.48432, 17.946947], [0.010972, 2.773613, 1.969867], [0.015, 2.747021, 9.983965], [0.049217, 2.712213, 17.942608], [2.738282, 0.029455, 5.993061], [2.740681, 0.021387, 13.977551], [5.478907, 2.766174, 5.990065], [5.509, 2.776979, 13.977551], [5.513077, 2.785943, 22.175696], [1.306487, 1.453442, 23.601959], [1.249102, 1.516124, 31.386103], [1.248813, 1.516612, 39.148497], [4.001846, 1.232175, 24.092818], [4.011102, 1.245876, 31.963721], [4.011041, 1.239937, 39.725459], [4.090659, 1.308027, -0.01557], [1.547287, 4.300434, 23.79695], [1.512898, 4.278124, 31.386103], [1.518054, 4.278299, 39.168655], [4.199, 4.079982, 24.234532], [4.274898, 4.007876, 31.963721], [4.278732, 4.002408, 39.734869], [4.27047, 4.03517, 0.164206], [0.345849, 0.113136, 25.855865], [0.384251, 0.051706, 33.61695], [0.378277, 0.069129, 41.370239], [2.397552, 2.720986, 25.858536], [2.377749, 2.813706, 33.61695], [2.390254, 2.781986, 41.381305], [1.258223, 1.514256, 28.101726], [1.249102, 1.516124, 35.847796], [1.24203, 1.504217, 43.613766], [4.018798, 1.247793, 27.54217], [4.011102, 1.245876, 35.270179], [4.004422, 1.221395, 43.08842], [1.531921, 4.290291, 28.043925], [1.512898, 4.278124, 35.847796], [1.515566, 4.277195, 43.552813], [4.294253, 3.995377, 27.484904], [4.274898, 4.007876, 35.270179], [4.284228, 3.995515, 43.025738], [5.268797, 5.330178, 21.894784], [5.145286, 5.45476, 29.734792], [5.139749, 5.472294, 37.501025], [5.21444, 5.41856, 45.254947], [3.146088, 2.728241, 29.737809], [3.146251, 2.710294, 37.501025], [3.100228, 2.803905, 45.248586], [0.012206, -0.031052, 23.912372], [0.0, 0.0, 31.674912], [4.1e-05, -0.000214, 39.433639], [2.748037, 2.763814, 23.914337], [2.762, 2.762, 31.674912], [2.765689, 2.755968, 39.438046], [2.767916, 2.765126, 0.069025], [-0.001891, 0.009698, 27.791691], [0.0, 0.0, 35.558987], [0.012963, -0.01991, 43.297492], [2.772689, 2.758083, 27.792005], [2.762, 2.762, 35.558987], [2.752837, 2.754354, 43.326068], [2.778697, 5.425891, 25.889197], [2.792411, 5.404429, 33.61695], [2.794408, 5.396693, 41.37494], [5.499891, 2.654538, 25.787227], [5.493589, 2.642429, 33.61695], [5.502096, 2.636063, 41.378993], [2.752815, 0.055122, 22.172952], [2.7323, 0.120908, 29.735756], [2.731589, 0.119571, 37.501025], [2.755438, 0.069842, 45.22406], [0.030917, 2.882909, 29.715972], [0.030411, 2.881571, 37.501025], [-0.006743, 2.832367, 45.266123]]}}, "run_times": ["r²SCAN relaxation of a strained layer in the DFT code, 4 runs (20 atoms): 43 to 95 s each on 16 vCPUs (AMD EPYC, Intel Xeon).", "r²SCAN bands and permittivity of a strained layer in the DFT code, 2 runs (20 atoms): 72 to 114 s each on 16 vCPUs (AMD EPYC).", "r²SCAN, HSE06, dielectric-dependent hybrid and spin–orbit levels of a strained layer in the DFT code, 2 runs (20 atoms): 95 to 107 s each on 16 vCPUs (AMD EPYC).", "r²SCAN relaxation of the superlattice (120 atoms): 567 s on 16 vCPUs (Intel Xeon)."]}